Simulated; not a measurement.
{"material": "amorphous Zn₀.₆Ta₀.₄O₁.₆ on GaN", "family": "amorphous insulators on GaN and silicon carbide", "design": {"channel": "GaN", "host": "Zn", "guest": "Ta", "share": 0.4, "nitrogen": 0}, "what": "one cell of amorphous Zn₀.₆Ta₀.₄O₁.₆", "formula": "Ta18Zn27O72", "method": "Quenched from the melt with the learned potential PET-MAD, which also gave the vibrations, and relaxed with its cell in r²SCAN (our DFT code). The gap with vibrations is from one snapshot, so its difference from the gap at rest is noisy. A gap is at Γ. It passes over one filled level for every 20 anions, and up to as many empty ones that are spread over fewer than ten atoms. The optical permittivity is from r²SCAN in VASP.", "check_against_measurements": {"summary": "Barriers for holes were compared with 18 photoemission values from three groups, mostly of simple oxides on GaN. A change of insulator within one group's values was 0.63 eV off, against 1.03 eV for predicting no change, but among the metal oxides alone it was hardly better than predicting no change. Barriers for electrons failed the same check (1.6 eV off, no better than no change), and oxynitrides, the interface's own dipole and the other properties are unchecked.", "properties": {"barrier for holes": {"bar": "missed, with an error in a change of 0.63 eV, where 0.5 was allowed and predicting no change gives 1.03", "least_change_taken_as_resolved": "0.65 eV"}}, "failed": {"barrier for electrons": "an error in a change of 1.63 eV, against a bar of 0.50 and 1.60 for predicting no change"}}, "known_limit": "Against 12 measured cases on GaN and SiC, ten of this method's conduction edges were within about 0.8 eV, as often high as low. MgO's was about 3 eV too low, and that of an oxide of Al and Ti 1.5 eV too high. So a change in the barrier for electrons between insulators was no better than predicting none.", "caveats": ["By our own rule, a cell is partly crystallised if its cations' strongest Bragg peak is over half a perfect crystal's. Glassy ones have 0.15 to 0.4 of it, and some lie between.", "The hybrid's gaps of these glasses can miss those of real films by about 2 eV either way. Silica's is 9.9 eV against a measured 8.9 (Afanas'ev and Stesmans, 2000), and MgO's barriers on GaN are 2.3 eV for holes and 0.1 for electrons, against a measured 1.2 and 2.8 (Supardan and colleagues, 2019)."], "quench_ps": 15.0, "partly_crystallised": false, "density_g_cm3": 6.695, "optical_permittivity_zz": 4.122, "gap_ev": {"r2scan": 3.266, "hse06": 4.469, "dielectric_dependent_pbe0": 5.141, "dielectric_dependent_pbe0_with_vibrations": 4.907}, "cations": {"Ta": {"anions_around": 5.667, "median_bond_angstrom": 1.953}, "Zn": {"anions_around": 4.185, "median_bond_angstrom": 1.996}}, "largest_force_left_ev_angstrom": 0.035, "structure_from_learned_potential": {"lattice_angstrom": [[11.516, 0.0, 0.0], [0.0, 11.516, 0.0], [0.0, 0.0, 11.516]], "sites_fractional": [["O", 0.2539, 0.6189, 0.2482], ["O", 0.984, 0.8964, 0.8462], ["O", 0.0644, 0.4574, 0.8373], ["O", 0.2269, 0.7857, 0.6467], ["Ta", 0.1724, 0.3145, 0.4294], ["O", 0.7312, 0.5906, 0.5239], ["O", 0.6794, 0.2238, 0.0297], ["Ta", 0.9142, 0.1297, 0.4656], ["Zn", 0.3108, 0.1522, 0.8302], ["Ta", 0.1158, 0.699, 0.2553], ["O", 0.3302, 0.8914, 0.0777], ["Ta", 0.0961, 0.819, 0.9549], ["Zn", 0.5144, 0.1667, 0.9826], ["O", 0.2902, 0.1216, 0.9928], ["Ta", 0.0008, 0.9984, 0.2278], ["O", 0.8964, 0.4108, 0.6048], ["Ta", 0.759, 0.4272, 0.4995], ["Zn", 0.5033, 0.6019, 0.5394], ["Zn", 0.4926, 0.5631, 0.8418], ["Ta", 0.2906, 0.3833, 0.6621], ["O", 0.6226, 0.6081, 0.9429], ["O", 0.3669, 0.0612, 0.2216], ["O", 0.2492, 0.3122, 0.8015], ["O", 0.3446, 0.6131, 0.9226], ["Zn", 0.6244, 0.9335, 0.9248], ["Zn", 0.8745, 0.9431, 0.9865], ["O", 0.8557, 0.5977, 0.037], ["O", 0.4895, 0.8222, 0.8774], ["O", 0.9809, 0.207, 0.8314], ["O", 0.1536, 0.2968, 0.0771], ["O", 0.491, 0.1047, 0.4327], ["Ta", 0.2126, 0.9497, 0.6255], ["O", 0.7861, 0.7978, 0.3729], ["Zn", 0.5925, 0.6218, 0.1102], ["Zn", 0.7472, 0.8332, 0.1887], ["O", 0.9773, 0.6106, 0.2425], ["Zn", 0.9498, 0.5215, 0.9328], ["Zn", 0.0194, 0.0505, 0.7628], ["O", 0.0515, 0.9333, 0.6313], ["O", 0.4783, 0.7449, 0.1148], ["O", 0.2774, 0.2516, 0.3217], ["O", 0.7342, 0.051, 0.4602], ["O", 0.4, 0.9336, 0.6401], ["O", 0.54, 0.6465, 0.6964], ["O", 0.7433, 0.8383, 0.0054], ["Ta", 0.6245, 0.1902, 0.436], ["Zn", 0.9589, 0.7949, 0.6969], ["O", 0.0551, 0.6776, 0.8887], ["O", 0.2415, 0.8335, 0.887], ["O", 0.6767, 0.4254, 0.661], ["O", 0.5845, 0.8291, 0.5263], ["O", 0.2034, 0.0641, 0.745], ["Zn", 0.7057, 0.6133, 0.6907], ["Zn", 0.1902, 0.5775, 0.8542], ["Zn", 0.7607, 0.0474, 0.7248], ["O", 0.1232, 0.1147, 0.2002], ["Zn", 0.104, 0.3045, 0.8994], ["O", 0.136, 0.7342, 0.0908], ["O", 0.5912, 0.1884, 0.6122], ["O", 0.4784, 0.1768, 0.8146], ["O", 0.9162, 0.3947, 0.1414], ["Ta", 0.5899, 0.3097, 0.7359], ["Ta", 0.8201, 0.2181, 0.9435], ["O", 0.1258, 0.6926, 0.4252], ["Ta", 0.7325, 0.886, 0.4923], ["O", 0.6117, 0.3571, 0.4495], ["O", 0.8905, 0.111, 0.6342], ["O", 0.2572, 0.5455, 0.6995], ["O", 0.7261, 0.6662, 0.2068], ["O", 0.3937, 0.8414, 0.3244], ["O", 0.0559, 0.2123, 0.489], ["O", 0.0743, 0.3644, 0.308], ["O", 0.8378, 0.9821, 0.1784], ["O", 0.7338, 0.2327, 0.7824], ["Zn", 0.3343, 0.0985, 0.3904], ["Zn", 0.6798, 0.0637, 0.1711], ["Zn", 0.7684, 0.697, 0.9236], ["Zn", 0.3897, 0.6586, 0.3245], ["O", 0.5502, 0.0174, 0.0548], ["O", 0.4332, 0.2667, 0.1117], ["Ta", 0.2893, 0.1877, 0.1348], ["Zn", 0.5941, 0.3167, 0.1669], ["O", 0.9499, 0.9871, 0.3983], ["Ta", 0.3768, 0.7699, 0.9746], ["O", 0.0824, 0.8643, 0.2705], ["Ta", 0.0165, 0.2707, 0.1792], ["O", 0.8164, 0.8584, 0.6241], ["O", 0.2386, 0.9989, 0.4762], ["O", 0.931, 0.1833, 0.06], ["Ta", 0.451, 0.9152, 0.1915], ["Zn", 0.4131, 0.8488, 0.4893], ["O", 0.7988, 0.0574, 0.8944], ["Ta", 0.8381, 0.5347, 0.1916], ["O", 0.6236, 0.9608, 0.7531], ["O", 0.839, 0.6407, 0.7796], ["Zn", 0.6894, 0.451, 0.9636], ["O", 0.6704, 0.4606, 0.1368], ["O", 0.2717, 0.2551, 0.5598], ["O", 0.8009, 0.2557, 0.4661], ["O", 0.9345, 0.1711, 0.2899], ["Zn", 0.8936, 0.2767, 0.7016], ["O", 0.3521, 0.6762, 0.5021], ["O", 0.6088, 0.918, 0.2455], ["O", 0.5314, 0.5967, 0.3767], ["Zn", 0.9565, 0.5311, 0.707], ["O", 0.1996, 0.458, 0.5136], ["Zn", 0.5259, 0.8215, 0.7058], ["Ta", 0.1926, 0.6477, 0.5656], ["O", 0.5532, 0.397, 0.8713], ["O", 0.8057, 0.4734, 0.3474], ["O", 0.645, 0.1954, 0.2701], ["Zn", 0.6825, 0.659, 0.3735], ["O", 0.0421, 0.6543, 0.6401], ["O", 0.0263, 0.9373, 0.0649], ["O", 0.8354, 0.383, 0.9144], ["O", 0.4485, 0.3926, 0.6595], ["Zn", 0.5019, 0.0608, 0.6801]]}, "structure_after_r2scan": {"lattice_angstrom": [[11.423, -0.013, 0.141], [-0.013, 11.648, 0.237], [0.141, 0.237, 11.515]], "sites_fractional": [["O", 0.2581, 0.6197, 0.2579], ["O", 0.9787, 0.8984, 0.8505], ["O", 0.0538, 0.4627, 0.8253], ["O", 0.2769, 0.7794, 0.5909], ["Ta", 0.148, 0.3199, 0.432], ["O", 0.7418, 0.5896, 0.5221], ["O", 0.6841, 0.2182, 0.036], ["Ta", 0.9084, 0.1235, 0.4611], ["Zn", 0.3041, 0.1595, 0.8298], ["Ta", 0.122, 0.7, 0.2546], ["O", 0.3505, 0.8927, 0.0929], ["Ta", 0.0968, 0.821, 0.9535], ["Zn", 0.5112, 0.1799, 0.9858], ["O", 0.2863, 0.1454, 0.997], ["Ta", 0.0014, 0.9933, 0.2262], ["O", 0.8952, 0.3947, 0.5937], ["Ta", 0.7598, 0.4294, 0.495], ["Zn", 0.4832, 0.6008, 0.5506], ["Zn", 0.4835, 0.5643, 0.8485], ["Ta", 0.2964, 0.4045, 0.6377], ["O", 0.6187, 0.6016, 0.9409], ["O", 0.3629, 0.0859, 0.2362], ["O", 0.2449, 0.3128, 0.7708], ["O", 0.3331, 0.6102, 0.9263], ["Zn", 0.6038, 0.9287, 0.9409], ["Zn", 0.8691, 0.9437, 0.9935], ["O", 0.8497, 0.5966, 0.026], ["O", 0.4807, 0.8084, 0.8999], ["O", 0.9749, 0.1985, 0.816], ["O", 0.1563, 0.3147, 0.1009], ["O", 0.4938, 0.0882, 0.4377], ["Ta", 0.2377, 0.9459, 0.6277], ["O", 0.7951, 0.7934, 0.3655], ["Zn", 0.5899, 0.6067, 0.111], ["Zn", 0.7377, 0.8321, 0.1918], ["O", 0.9845, 0.617, 0.2218], ["Zn", 0.9206, 0.539, 0.8875], ["Zn", 0.0314, 0.0412, 0.7525], ["O", 0.0817, 0.8995, 0.6463], ["O", 0.4533, 0.6953, 0.1261], ["O", 0.2562, 0.2633, 0.3137], ["O", 0.7336, 0.0526, 0.46], ["O", 0.416, 0.9394, 0.6499], ["O", 0.5372, 0.6496, 0.6985], ["O", 0.7337, 0.84, 0.0129], ["Ta", 0.6248, 0.1921, 0.4431], ["Zn", 0.9609, 0.7773, 0.7096], ["O", 0.0548, 0.6794, 0.9003], ["O", 0.2428, 0.8437, 0.8867], ["O", 0.6789, 0.4288, 0.661], ["O", 0.6089, 0.8486, 0.528], ["O", 0.2097, 0.0615, 0.7417], ["Zn", 0.7078, 0.6077, 0.6884], ["Zn", 0.1819, 0.5729, 0.8597], ["Zn", 0.7856, 0.9932, 0.7378], ["O", 0.1156, 0.1109, 0.1933], ["Zn", 0.0908, 0.3066, 0.8402], ["O", 0.1731, 0.7451, 0.0872], ["O", 0.5788, 0.1951, 0.6126], ["O", 0.4764, 0.1788, 0.8205], ["O", 0.9092, 0.3948, 0.1389], ["Ta", 0.5857, 0.3138, 0.7382], ["Ta", 0.8207, 0.2169, 0.9364], ["O", 0.12, 0.6827, 0.4228], ["Ta", 0.7614, 0.8883, 0.4853], ["O", 0.6138, 0.3579, 0.4453], ["O", 0.8958, 0.09, 0.6318], ["O", 0.2508, 0.5488, 0.709], ["O", 0.7217, 0.6615, 0.2071], ["O", 0.3977, 0.8557, 0.3342], ["O", 0.0557, 0.1981, 0.4917], ["O", 0.05, 0.365, 0.3131], ["O", 0.8369, 0.9841, 0.1778], ["O", 0.7278, 0.2338, 0.7814], ["Zn", 0.3379, 0.1468, 0.4144], ["Zn", 0.6852, 0.0727, 0.1708], ["Zn", 0.7526, 0.7066, 0.9252], ["Zn", 0.4044, 0.6815, 0.2992], ["O", 0.5439, 0.0295, 0.0603], ["O", 0.4357, 0.2806, 0.1112], ["Ta", 0.287, 0.2096, 0.1391], ["Zn", 0.5963, 0.3168, 0.1691], ["O", 0.9346, 0.9751, 0.4044], ["Ta", 0.3616, 0.7552, 0.9986], ["O", 0.088, 0.8636, 0.2735], ["Ta", 0.0107, 0.2736, 0.1759], ["O", 0.8301, 0.8594, 0.6277], ["O", 0.2477, 0.0227, 0.4883], ["O", 0.9355, 0.1919, 0.053], ["Ta", 0.4456, 0.9515, 0.2029], ["Zn", 0.4643, 0.919, 0.4732], ["O", 0.7998, 0.0577, 0.8943], ["Ta", 0.8416, 0.5393, 0.1814], ["O", 0.6262, 0.9468, 0.77], ["O", 0.8321, 0.6558, 0.7832], ["Zn", 0.687, 0.4474, 0.9613], ["O", 0.6728, 0.4577, 0.1355], ["O", 0.2925, 0.2833, 0.5267], ["O", 0.7952, 0.2491, 0.4734], ["O", 0.9311, 0.1639, 0.2923], ["Zn", 0.8747, 0.2535, 0.6849], ["O", 0.3263, 0.5451, 0.5111], ["O", 0.6071, 0.9274, 0.2475], ["O", 0.5253, 0.6325, 0.3953], ["Zn", 0.0031, 0.4928, 0.6615], ["O", 0.1346, 0.4384, 0.5454], ["Zn", 0.5247, 0.8168, 0.7188], ["Ta", 0.1983, 0.6463, 0.5614], ["O", 0.5487, 0.3931, 0.8748], ["O", 0.8115, 0.4747, 0.3438], ["O", 0.6395, 0.1959, 0.2762], ["Zn", 0.6842, 0.6643, 0.3777], ["O", 0.052, 0.6489, 0.6469], ["O", 0.0227, 0.9267, 0.0693], ["O", 0.8317, 0.3805, 0.9075], ["O", 0.4548, 0.4013, 0.6607], ["Zn", 0.5181, 0.061, 0.7039]]}, "run_times": ["r²SCAN and HSE06 on the channel's crystal in our DFT code (4 atoms): 11 s on 16 vCPUs (Intel Xeon).", "melt, quench and vibrations of the glass with PET-MAD, 6 runs (117 atoms): 2,397 to 2,559 s each on 4 vCPUs (AMD EPYC).", "r²SCAN relaxation of the glass in our DFT code, 6 runs (117 atoms): 251 to 1,018 s each on 16 vCPUs (AMD EPYC, Intel Xeon).", "levels of the glass in our DFT code, once with HSE06 and twice with dielectric-dependent PBE0, 6 runs (117 atoms): 317 to 947 s each on 16 vCPUs (AMD EPYC, Intel Xeon).", "melt and quench of the insulator on the channel with PET-MAD, 10 runs (294 atoms): 1,583 to 2,956 s each on 16 vCPUs (AMD EPYC).", "r²SCAN relaxation of the stack in our DFT code, 10 runs (384 atoms): 412 to 1,268 s each on 16 vCPUs (AMD EPYC, Intel Xeon)."]}